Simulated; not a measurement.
{"formula": "VMn2NiP2", "space_group": "Pmc2_1", "property": "relaxed structure and formation energy", "method": {"name": "r²SCAN", "program": "dft", "known_error": "On magnetic metals in our tests, it missed measured formation enthalpies by 0.08 eV per atom and volumes by 2% on average. Its competing phases and elements may have used any of our builds. Put on one zero, their energies agreed within 0.13 meV per atom in nine of ten, but about one magnetic run in fifty ended in another state."}, "notes": ["A learned potential took the relaxation's first steps, and DFT finished it. No distortion of lower symmetry was looked for, except any that an order of spins or orbitals brings, so the crystal may be unstable against one.", "The hull is built from a list of measured and predicted phases of these elements, in the same method. Most of those were relaxed by a learned potential and then loosely by DFT, which in a few left the potential's cell as it was.", "In our tests the cohesive energies of 22 transition metals missed by 0.4 eV per atom on average, and a compound carries its elements' errors in proportion.", "A label such as Mn1 counts that element's sites, in the structure's order.", "Our list of phases has no other structure of this formula, so none was compared.", "A non-collinear magnetic order, of which none was calculated, may be lower.", "r²SCAN can give a metal moments that are too large, or that the real one lacks, and can choose the wrong order.", "r²SCAN's large moments on Mn made several metals' volumes over 5% too large in our tests."], "caution": "Some of these results are doubtful; see the notes after them.", "values": {"formation_energy_eV_per_atom": -0.683, "energy_above_hull_meV_per_atom": 16, "cohesive_energy_eV_per_atom": 4.44, "band_gap_eV": 0.0, "states_at_fermi_level_per_eV_per_atom": 0.14, "unenhanced_sommerfeld_coefficient_mJ_per_K2_per_mol_of_atoms": 0.33, "density_g_per_cm3": 6.37, "volume_Å3_per_atom": 12.22, "magnetic_order": "antiferromagnetic", "kind_of_order_is_decided_in_this_method": true, "net_moment_μB_per_formula_unit": 0.0, "dimensions_of_bonding": 3, "is_polar": true, "nearest_neighbours_Å": {"Ni–P": 2.2, "Mn–P": 2.28, "V–P": 2.44}, "neighbours": {"V": "5 P (1 at 2.44, 2 at 2.54 and 2 at 2.56 Å), 4 Ni (2 at 2.72 and 2 at 2.74 Å), 4 Mn (1 at 2.74, 1 at 2.85 and 2 at 2.99 Å) and 2 V at 3.18 Å", "Mn1": "4 P (3 at 2.28 and 1 at 2.31 Å), 2 Ni at 2.60 Å, 2 V at 2.74 and 2.85 Å and 4 Mn (2 at 2.75 and 2 at 2.79 Å) [MnP₄ tetrahedron, angles 98 to 117°]", "Mn2": "5 P (1 at 2.50, 2 at 2.52 and 2 at 2.59 Å), 4 Mn (2 at 2.75 and 2 at 2.79 Å), 2 Ni at 2.81 and 2.86 Å and 2 V at 2.99 Å", "Ni": "4 P (1 at 2.20, 2 at 2.29 and 1 at 2.30 Å), 4 Mn (2 at 2.60, 1 at 2.81 and 1 at 2.86 Å) and 4 V (2 at 2.72 and 2 at 2.74 Å) [NiP₄ tetrahedron, angles 100 to 117°]", "P1": "6 Mn at 2.28 to 2.59 Å, 2 Ni at 2.29 Å and 1 V at 2.44 Å", "P2": "2 Ni at 2.20 and 2.30 Å, 3 Mn (2 at 2.28 and 1 at 2.50 Å) and 4 V (2 at 2.54 and 2 at 2.56 Å)"}, "shortest_distances_of_other_pairs_Å": {"Ni–Ni": 3.56}, "lowest_mixture_of_other_formulas": [{"formula": "Mn3NiP2", "space_group": "Pmc2_1", "share_of_atoms": 0.5, "formation_energy_eV_per_atom": -0.607, "structure_is_from": "the Materials Project"}, {"formula": "VMnP", "space_group": "Pnma", "share_of_atoms": 0.25, "formation_energy_eV_per_atom": -0.753, "structure_is_by_analogy": true}, {"formula": "VNiP", "space_group": "Pnma", "share_of_atoms": 0.25, "formation_energy_eV_per_atom": -0.829, "structure_is_from": "the Materials Project"}], "energy_above_that_mixture_meV_per_atom": 16}, "structure": {"cell": {"a": 3.563, "b": 6.868, "c": 5.994}, "sites": [["V", "2a", 0, 0.0779, 0], ["Mn", "2a", 0, 0.3097, 0.3953], ["Mn", "2b", 0.5, 0.4231, 0.0623], ["Ni", "2b", 0.5, 0.1801, 0.6742], ["P", "2a", 0, 0.3718, 0.7697], ["P", "2b", 0.5, 0.1224, 0.2967]], "relaxed_in": "r²SCAN", "before_relaxation": {"source": "a calculated one, made by putting other elements into a structure from the Materials Project or the Crystallography Open Database and relaxing it with the learned potential PET-OMat", "space_group": "Pmc2_1", "cell": {"a": 3.53, "b": 6.748, "c": 5.848}, "sites": [["V", "2a", 0, 0.0827, 0], ["Mn", "2a", 0, 0.3101, 0.3894], ["Mn", "2b", 0.5, 0.4223, 0.0601], ["Ni", "2b", 0.5, 0.1816, 0.6772], ["P", "2a", 0, 0.381, 0.7666], ["P", "2b", 0.5, 0.1322, 0.294]]}}, "notes_on_the_results": {"notes": ["The states at the Fermi level are averaged over about 0.1 eV. Its bands overlap so little that this average may be what gives it most of them, so they and the Sommerfeld coefficient are only rough.", "Through its 5 P, V shares edges with 4 V, 4 Mn and 4 Ni, and corners with 4 V (V–P–V 139°), 10 Mn and 2 Ni. Through its 4 P, Mn1 shares edges with 2 V, 4 Mn and 2 Ni, and corners with 6 V, 6 Mn (Mn–P–Mn 103 to 135°) and 4 Ni. Through its 5 P, Mn2 shares edges with 2 V, 8 Mn and 2 Ni, and corners with 4 V, 6 Mn (Mn–P–Mn 135 to 138°) and 6 Ni. Through its 4 P, Ni shares edges with 4 V and 4 Mn, and corners with 2 V, 10 Mn and 4 Ni (Ni–P–Ni 102 to 119°).", "The formation energy is relative to bcc V, antiferromagnetic δ-Mn (lower in r²SCAN than its usual form), ferromagnetic fcc Ni and black P (measured enthalpies usually start from red P or else from white P, which lies higher).", "In its magnetic order, a distortion strains the crystal by up to 0.4% and shifts atoms by up to 0.04 Å, which is averaged out in the structure that is given.", "Any gap is under 0.05 eV, as the valence and conduction bands touch or nearly do. They are at most 0.01 eV apart.", "Its bands, in r²SCAN, touch or overlap only slightly, and that functional can close a real gap."]}, "run_times": {"relaxation_and_ground_state": ["The learned potential PET-OMat, first guess at the structure, which DFT may not use (12 atoms): 9 s on 4 vCPUs (AMD EPYC).", "r²SCAN single point, 27 runs (spin-polarised): from 13 s (12 atoms, 60 k-points) to 5.5 min (24 atoms, 160 k-points, light settings) on 4 vCPUs, summing to 37 min.", "r²SCAN single point, 16 runs (spin-polarised): from 15 s (12 atoms, 360 k-points, light settings) to 2.5 min (24 atoms, 192 k-points, light settings) on 16 vCPUs, summing to 16 min.", "r²SCAN single point, 7 runs (24 atoms, spin-polarised): from 4 s (160 k-points, light settings) to 5 s (320 k-points) on one H100 GPU, summing to 31 s.", "r²SCAN relaxation (12 atoms, 280 k-points, spin-polarised, 11 steps): 7.0 min on 16 vCPUs (Intel Xeon).", "r²SCAN relaxation (12 atoms, 270 k-points, spin-polarised, 11 steps): 3.2 min on one H100 GPU.", "r²SCAN single point, 2 runs (12 atoms, spin-polarised, light settings): 2.5 min (320 k-points) and 5.5 min (270 k-points) on 4 vCPUs (Intel Xeon 6975P-C).", "r²SCAN single point, 5 runs (spin-polarised, light settings): from 53 s (12 atoms, 320 k-points) to 95 s (24 atoms, 160 k-points) on one H100 GPU, summing to 6.4 min.", "r²SCAN single point, 2 runs (spin-polarised, light settings): 3.6 min (24 atoms, 160 k-points) and 4.8 min (12 atoms, 320 k-points) on 16 vCPUs.", "r²SCAN single point, with its SCF unconverged, 2 runs (spin-polarised, light settings): 12 min (12 atoms, 280 k-points) and 25 min (24 atoms, 160 k-points) on 4 vCPUs (Intel Xeon).", "r²SCAN relaxation, 3 runs (24 atoms, 128 k-points, spin-polarised): from 6 s (7 steps) to 9 s (9 steps) on one H100 GPU, summing to 22 s.", "r²SCAN relaxation, 5 runs (spin-polarised): from 73 s (12 atoms, 270 k-points, 8 steps) to 11 min (24 atoms, 140 k-points, 7 steps) on 4 vCPUs, summing to 18 min.", "r²SCAN relaxation (24 atoms, 128 k-points, spin-polarised, 7 steps): 57 s on 16 vCPUs (AMD EPYC).", "r²SCAN relaxation, with its SCF unconverged (12 atoms, 270 k-points, spin-polarised, 2 steps): 32 s on one H100 GPU.", "r²SCAN single point with band energies, 2 runs (24 atoms, 336 k-points, spin-polarised): 77 s (bands at 19 k-points) and 3.0 min (bands at 218 k-points) on 16 vCPUs (AMD EPYC).", "r²SCAN single point with band energies (24 atoms, 336 k-points, bands at 17 k-points, spin-polarised): 5 s on one H100 GPU.", "Together these used 17 vCPU-hours and 11 min of an H100."]}}